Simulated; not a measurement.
{"formula": "HfN", "space_group": "Fm-3m", "property": "dilute substitutional solute", "of": {"solute": "Al"}, "method": {"name": "r²SCAN supercell, relaxed in a fixed cell and corrected for its strain", "program": "dft", "known_error": "In pure non-magnetic metals, plain r²SCAN missed 22 measured heats of solution by 0.13 eV on average and up to 0.5, 32 changes of volume by 0.6 Å³ and up to 3.8, with transition metals' the worst, and 18 bindings with a vacancy by 0.07 eV and up to 0.2, and all three heats at saturation were 0.3 to 0.7 eV too high; no compound was checked."}, "notes": ["One atom of Al took the place of one of Hf or N in a supercell of 54 atoms that repeats every 9.6 Å, and the atoms were relaxed in the fixed cell. Each of two unlike sites was calculated.", "No site between the atoms was calculated. Each relaxation kept its starting symmetry, so a lower form with less would have been missed. Zero-point motion and the entropy of vibrations are left out.", "The values leave out spin–orbit coupling.", "The remaining notes are on the crystal's structure and ground state.", "A real form can lie above another if it is made at high pressure or temperature. DFT can also misrank two forms, as r²SCAN puts rutile above anatase, and hcp Co above bcc."], "caution": "The crystal's structure or ground state is in some doubt; see the notes after the results.", "values": {"replaces": "Hf", "heat_of_solution_from_its_element_eV": 0.84, "chemical_potential_of_the_replaced_atom_for_that_heat_from_its_element_eV": -1.16, "heat_of_solution_at_saturation_eV": 1.5, "change_of_volume_Å3_per_solute_atom": -5.1}, "structure": {"cell": {"a": 4.525}, "sites": [["Hf", "4a", 0, 0, 0], ["N", "4b", 0.5, 0.5, 0.5]], "relaxed_in": "r²SCAN", "starting_structure": "a measured one from the Crystallography Open Database"}, "ground_state": {"method": "r²SCAN", "program": "dft", "energy_above_hull_meV_per_atom": 39, "magnetic_order": "none"}, "notes_on_the_results": {"notes": ["Its heat of solution on Hf is 0.84 eV, counted from fcc Al (space group Fm-3m). That is for the growth of the host that favours the solute most, with a chemical potential, counted from the element at 0 K, of −1.16 eV for Hf, in equilibrium with solid Hf₁₁N₁₂ from OQMD. It would be 5.18 eV on N, in the growth that favours each. So those differences aren't site preferences. In a growth in which the host is poorest in Hf, the Al prefers the site of Hf to that of N by 4.96 eV. In a growth in which the host is poorest in N, the Al prefers the site of Hf to that of N by 3.70 eV. At saturation the heat on Hf is 1.50 eV, with chemical potentials, counted from the elements at 0 K, of −0.35 eV for Al and −0.84 eV for Hf, in equilibrium with solid AlN from the Materials Project. The higher that is, the less dissolves.", "Relaxing moves the nearest atoms: 6 N by 0.14 Å inwards on average. By the cell's stress and the host's bulk modulus, each atom of Al would shrink the crystal by 5.1 Å³, or 44% of a mean atom's volume. For the fixed cell's strain, 0.02 eV has been taken off its energy there. No moment was put on the solute.", "The remaining notes are on the crystal's structure and ground state.", "The crystal lies 39 meV per atom above another structure of this formula, one from OQMD in space group P6_3/mmc."]}, "run_times": {"this_property": ["Choice of a supercell: 3 s on 16 vCPUs (AMD EPYC).", "r²SCAN single point, 3 runs (2 atoms, 18×18×18 k-mesh): 5 to 7 s each on 4 vCPUs (AMD EPYC), summing to 17 s.", "r²SCAN single point, 2 runs (54 atoms, 6×6×6 k-mesh): 32 to 34 s each on 16 vCPUs (AMD EPYC).", "r²SCAN relaxation in a fixed cell, 4 runs (54 atoms, 3×3×3 k-mesh): from 14 s (4 steps) to 22 s (5 steps) on 16 vCPUs (AMD EPYC), summing to 73 s.", "Together these used 39 vCPU-minutes.", "Its runs, timed or not, include those on the perfect crystal, but not any shared ones behind its elements' energies and its competing phases."]}}